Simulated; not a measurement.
{"fragment": "MoBr", "formula": "MoBr", "face": "Mo(110)", "about": "Part of a network of reactions for the thermal atomic layer deposition of Mo on itself. The slab was cut from the crystal at rev-vdW-DF2's lattice (a = 3.149 Å), and is 6.7 Å thick, with its lowest 50% of atoms held. In rev-vdW-DF2's tests of this slab with Cl, CO and an adatom, a finer k-mesh than the energies' moved an energy of adsorption by up to 0.03 eV (1.5%), a wider cell (where the site was the same) by 0.02 eV (0.8%), and more held layers by 0.02 eV (0.9%), where the percentages are of those energies' mean size. ", "method": "Plane-wave PAW DFT. rev-vdW-DF2 made the structures and vibrations, from starts that learned potentials proposed, and r²SCAN+rVV10, optB88-vdW and RPBE are single points on those structures. optB88-vdW is close kin to rev-vdW-DF2, so their agreement shows little, and RPBE has no dispersion, so it binds large fragments too weakly. A star marks what is adsorbed. Each fragment is alone in its cell on a clean face, where a film that grows is crowded and rough. Energies are electronic, with no zero-point energy unless they say so. The slab is Mo64, with its lowest 32 atoms held, in a cell of 1.12 nm² by 22.5 Å, with a dipole correction. Its k-mesh is 2×2 shifted for structures and 3×3 for energies, which are extrapolated from a Gaussian smearing of 0.2 eV. Each energy had a search for lower electronic states. rev-vdW-DF2's also tested for a magnet, and the other methods have spin only where it found one. Free molecules and solids were relaxed in rev-vdW-DF2 too, in cells and meshes of their own, and each method has one cutoff for them and the slab. Atoms count as bonded within 1.22 times the sum of their covalent radii plus 0.1 Å, and hollows of different stacking aren't told apart. Wavenumbers are with the slab held still, so by the reduced mass the stretch of a bond to one of its atoms is too low, by up to about half where that atom is much the lighter.", "search": "The learned potential PET-MAD relaxed 40 starts, which were made by docking it at random sites. It then tried 16 changes to the lowest. Another learned potential relaxed 48 more starts. DFT relaxed 5 of the proposed structures.", "known_errors": ["Against 9 binding energies of H, O and small molecules on Ru, Rh and Ir, derived from measurements, the mean absolute error was 0.33 eV (29% of the mean size) in rev-vdW-DF2, 0.49 (43%) in r²SCAN+rVV10, 0.33 (29%) in optB88-vdW and 0.29 (25%) in RPBE. In rev-vdW-DF2, all of them were too strong. RPBE's error is mostly that of NH₃ and two alkanes, which it binds too weakly or not at all. In rev-vdW-DF2, 7 differences between them of over 0.2 eV (0.61 on average) were 25% off, and 100% had the right sign. So rev-vdW-DF2 missed our pass mark (0.2 eV and 25%, with differences under 50% off and 85% right in sign). Trends between faces are barely tested. No measured case had a halogen, a precursor or a large ligand, or was on Mo or a compound.", "In all 26 whole reactions that were checked against tabulated enthalpies (of metal halides, carbonyls and RuO₄), all four methods put the way from the gaseous precursor to the film too far uphill, by a mean 1.6 to 1.9 eV a molecule (47% to 57% of the mean size). Their spread doesn't show this error, and how it's shared among the steps is unknown.", "A random 75 early fragments were searched again, about three times as hard and from another seed. In rev-vdW-DF2 that found a state over 0.1 eV lower (3% of a mean formation energy) in 6 of them, by at most 0.8 eV. The larger ones among them had had about 50 to 65 starts on PET-MAD, where later ones have 112."], "first_starts_that_became_something_else_on_PET-MAD": {"Mo* + Br*": 12}, "formation_energy_eV": {"reaction": "Mo(solid) + HBr(g) → MoBr* + 0.5 H2(g)", "rev-vdW-DF2": -0.94, "r²SCAN+rVV10": -1.05, "optB88-vdW": -1.08, "RPBE": -0.64, "range": "0.44 eV, 47% of their mean size (0.14 eV without RPBE)", "signs": "agree"}, "in_rev-vdW-DF2": {"bonded": "Mo to 4 Mo; Br to 1 Mo", "bonds_to_the_slab_Å": {"Mo1–Mo(s)": [2.4, 2.4, 2.65, 3.07], "Br2–Mo(s)": [2.65]}, "own_bonds_Å": {"Mo1–Br2": 2.66}, "bader_charge_e": -0.38, "bader_charges_e": {"Mo1": 0.15, "Br2": -0.52}, "work_function_eV": {"clean": 4.84, "with_it": 4.66}, "d_band_centre_of_the_bonded_atoms_when_clean_eV": -0.21, "largest_move_of_a_slab_atom_Å": 0.13, "wavenumbers_cm-1": "32 50 116 130 175 227", "poses_and_their_eV_above_it_on_the_structures_mesh": [["Mo to 4 Mo; Br to 1 Mo", 0.0], ["Mo to 4 Mo; Br to 3 Mo", 0.13]], "structure_Å": "Mo1 0.00 0.00 1.84; Br2 2.04 -1.44 2.73; Mo(s) -2.05 1.45 0.07; Mo(s) -1.11 -1.14 0.04; Mo(s) 0.70 1.42 0.04; Mo(s) 1.65 -1.17 0.12"}, "doubts": ["Some of these results are doubtful; see the notes after them."], "notes_on_the_results": {"doubts": ["In DFT 2 of its 5 starts didn't stay whole, and the lowest of those became Mo* + Br*, so this minimum may be a high and short-lived one, whose energy is no guide to how strongly the face binds it."]}, "run_times": ["a search for a fragment's poses with the learned potential PET-MAD (66 atoms): 107 s on 16 vCPUs (AMD EPYC).", "relaxations with a learned potential, and not DFT (66 atoms): 6 s on one shared H100.", "rev-vdW-DF2 relaxation of a slab, 6 runs (64 to 66 atoms): 29 to 107 s each on 16 vCPUs (AMD EPYC).", "rev-vdW-DF2 single point on a slab, with a search for lower electronic states, 3 runs (64 to 66 atoms): 19 to 242 s each on 16 vCPUs (AMD EPYC).", "r²SCAN+rVV10 single point on a slab, with a search for lower electronic states, 2 runs (64 to 66 atoms): 121 to 123 s each on 16 vCPUs (AMD EPYC).", "optB88-vdW single point on a slab, with a search for lower electronic states, 2 runs (64 to 66 atoms): 37 to 38 s each on 16 vCPUs (AMD EPYC).", "RPBE single point on a slab, with a search for lower electronic states, 2 runs (64 to 66 atoms): 32 s each on 16 vCPUs (AMD EPYC).", "rev-vdW-DF2 force constants of an adsorbate by finite differences in the DFT code (66 atoms): 117 s on 16 vCPUs (AMD EPYC)."]}